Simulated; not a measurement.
{"material": "amorphous SiO₂/largely crystalline HfO₂ with an oxide layer of 50% Al and 50% Ho, at 10.9×10¹⁴ cations/cm²", "family": "thinner and thicker dipole layers between amorphous silica and largely crystalline hafnia", "design": {"dopant": "Al", "codopant": "Ho", "share": 50, "cations": 12}, "added_cations_1e14_per_cm2": {"Al": 5.44, "Ho": 5.44}, "method": "Learned potentials made this structure. NEP89 quenched the two films, and PET-MAD relaxed them, and then, with every mass set to 25 u, melted the middle of the stack at 5000 K, held it at 3200 K for 4.5 ps, cooled it to 1400 K in 9 ps and then to 100 K, and relaxed it. r²SCAN in our DFT code at 500 eV (PAW, Γ point, dipole correction) then relaxed it for up to 12 steps, towards 0.12 eV/Å. Atoms tagged 0 stayed where the potentials put them, and those tagged 2 moved as one body. The undoped stacks' and crystalline oxides' values were calculated beforehand in our DFT code, with the same PAW files. A threshold shift is the vacuum step of a blank, which is the same stack with a layer of HfO₂, less this stack's. The learned potential is poor for open 4f shells, so it melted Y in place of Ho, and only the DFT relaxation tells the two apart. There Ho is trivalent, with its 4f electrons held in the core, so their levels are left out of the gap. The blank's layer has as many cations as this one. What HSE06 adds to the blank is taken from a blank with eight. No cell was tested for whether bonds still join the silica to the hafnia.", "check_against_measurements": "At this dose the method failed its check. With La, Al and Y, mean shifts from the blank were 0.37 V off, where predicting no shift gives 0.29, though the three came out in the measured order. From the stack with no layer, which wasn't the check's zero, they were 0.20 V off. The measured values were interpolated or scaled from other doses, and the other elements and quantities are unchecked at this one. Measured with Al alone, in other stacks: +40 mV for each 10¹⁴/cm² (Suarez-Segovia et al., IEEE Electron Device Letters), and +0.12 V for 0.56 nm of its oxide (Zheng et al., IEEE Transactions on Electron Devices, 2022). No measured shift was compared for Ho.", "limits": "There is no silicon channel, gate metal or fixed charge, and the layer was put at the interface by hand. The potentials have no explicit long-range electrostatics. PET-MAD's energies favour large dipoles more than r²SCAN's do, so it probably exaggerates differences between layers. The slab's free faces can set its gap. The melt's height is fixed by an assumed volume for each oxide, which the added thickness mostly repeats.", "note": "This is one small glass. Its step scatters from glass to glass by 0.6 to 1.2 V, depending on the layer, so only the mean of many is a prediction. A state's shares are as our DFT code divides it among the atoms, and another division would give other shares.", "caution": "Some of these results are doubtful; see the notes after them.", "zero_of_the_shifts": "The blank only adds HfO₂ to HfO₂, which should shift nothing, yet its vacuum step lies 0.41 ± 0.05 V from that of the stack with no layer, for an unknown cause. So the zero of these shifts is unsure by about that much, and those from the blank were mostly more negative than the measured ones. This layer's mean shift is negative from the blank and positive from the stack with no layer, so the calculation doesn't show which way it moves a threshold.", "threshold_shift_of_all_cells_V": {"mean": -0.282, "standard_error": 0.087, "cells": 128, "mean_from_the_stack_with_no_layer": 0.128}, "r2SCAN": {"vacuum_step_hafnia_less_silica_eV": 0.868, "slab_gap_eV": 2.67, "highest_filled_state_shares": {"Si": 0.0, "O": 0.95, "Hf": 0.05, "Al": 0.0, "Ho": 0.0}, "lowest_empty_state_shares": {"Si": 0.41, "O": 0.58, "Hf": 0.0, "Al": 0.0, "Ho": 0.01}, "threshold_shift_V": -2.183, "largest_force_left_eV_per_angstrom": 0.095, "dopants": {"Al": {"effective_coordination_number": 4.9, "oxygen_bond_angstrom": 1.854, "share_of_its_oxygens_on_Si": 0.21, "share_of_its_oxygens_on_Hf": 0.58}, "Ho": {"effective_coordination_number": 5.19, "oxygen_bond_angstrom": 2.256, "share_of_its_oxygens_on_Si": 0.48, "share_of_its_oxygens_on_Hf": 0.35}}, "Si_O_Si_bridges": 42, "oxygens_on_one_Si": 11, "O_O_bonds": 0}, "structure_from_the_learned_potentials": {"cell_angstrom": [10.5, 10.5, 30.0], "elements": "Si Si Si Si O Si O O O O O O O O Si O Si O O O O Si Si O Si O Si Si O Si O Si O O Si O O Si Si O Si O O O Si O Si O O O O O O O O Si O O O Si O O O O O O Si O O O Si O O O O Hf Hf Hf O O Hf O Hf O Hf O O Hf O O Hf Hf O O Hf Hf O O Hf Hf O O O O Hf O O Hf O Hf O O Hf O O O O O O O Hf O O O O Hf Hf O O O O O Hf Hf O O O O O O O O Hf Hf O O O O Al O Ho O O O O O Al Al O Ho Ho Ho O O O O Ho Al Al O O O Ho Al", "tags": "101101010100101010011001100100000010100100011100110111110010110101011110122222222111122111122121111111221112212121212212111211212211122212122222111111111111111111111111111111", "positions_angstrom": [[3.687, 6.759, 14.131], [0.029, 0.477, 6.257], [5.688, 1.004, 10.853], [1.866, 0.553, 9.91], [0.359, 4.674, 5.618], [8.874, 3.011, 11.469], [9.82, 3.483, 7.64], [9.369, 1.5, 11.138], [0.684, 6.24, 7.828], [4.018, 5.742, 12.888], [0.181, 1.954, 5.606], [3.672, 9.9, 7.909], [0.582, 10.046, 9.642], [10.15, 7.222, 5.629], [4.937, 3.724, 9.577], [7.643, 7.976, 5.707], [10.272, 6.194, 9.132], [6.54, 6.491, 7.505], [8.519, 3.264, 5.337], [5.547, 10.376, 9.69], [0.367, 9.423, 14.218], [5.299, 6.483, 8.517], [2.772, 0.63, 7.308], [4.271, 3.184, 13.584], [8.567, 0.129, 11.156], [7.267, 3.893, 7.559], [9.726, 9.904, 8.778], [3.713, 4.181, 12.484], [4.418, 3.445, 8.008], [9.18, 8.419, 6.134], [9.658, 9.838, 5.458], [4.358, 3.107, 6.438], [4.987, 6.878, 5.426], [2.139, 1.494, 8.536], [1.149, 2.694, 12.184], [1.559, 10.446, 6.466], [4.016, 0.237, 14.626], [0.732, 6.16, 6.198], [6.57, 6.749, 5.917], [4.914, 7.91, 9.287], [3.713, 6.039, 6.089], [9.44, 8.628, 7.752], [3.912, 6.239, 7.693], [5.83, 2.426, 10.056], [4.295, 9.436, 9.319], [2.036, 7.2, 13.802], [8.556, 4.02, 8.514], [9.779, 0.637, 7.702], [7.07, 0.444, 11.681], [0.26, 6.451, 10.56], [2.232, 6.563, 5.696], [1.684, 1.695, 11.027], [5.597, 5.23, 9.508], [9.595, 7.369, 13.254], [8.331, 3.461, 9.995], [9.47, 8.922, 13.426], [7.074, 5.351, 5.266], [8.817, 5.601, 8.837], [9.767, 1.902, 15.81], [9.993, 3.36, 6.029], [10.377, 3.684, 11.673], [4.702, 0.815, 12.064], [3.708, 4.437, 5.741], [9.443, 9.617, 11.994], [3.584, 1.677, 6.349], [2.061, 4.051, 12.511], [7.146, 3.866, 5.935], [3.968, 3.892, 10.886], [3.032, 9.939, 10.271], [8.423, 9.973, 9.692], [1.288, 8.231, 14.892], [5.812, 2.971, 5.704], [9.826, 2.881, 18.683], [0.771, 6.626, 24.681], [7.774, 6.625, 24.674], [4.274, 0.006, 23.203], [6.023, 2.671, 24.304], [7.773, 0.008, 23.205], [6.023, 4.142, 22.911], [9.526, 6.67, 22.718], [9.522, 2.67, 24.31], [6.159, 10.447, 19.088], [4.054, 9.337, 19.072], [7.579, 2.741, 20.25], [0.75, 9.837, 19.11], [6.025, 6.669, 22.718], [9.524, 4.142, 22.92], [6.296, 0.9, 17.13], [4.73, 8.089, 20.344], [4.609, 5.382, 21.029], [7.92, 9.346, 19.59], [7.774, 5.256, 23.201], [7.769, 3.818, 24.731], [0.593, 5.576, 20.9], [0.774, 5.258, 23.206], [7.925, 4.018, 18.605], [4.276, 2.769, 20.877], [7.771, 8.072, 21.093], [0.799, 4.439, 19.17], [2.455, 1.741, 20.689], [4.279, 0.158, 17.26], [7.74, 2.303, 17.437], [2.52, 1.422, 22.721], [2.522, 9.394, 22.92], [9.438, 1.846, 20.634], [0.804, 0.262, 20.965], [4.426, 8.09, 17.36], [0.771, 0.008, 23.207], [6.025, 1.419, 22.721], [6.129, 6.743, 20.593], [2.52, 6.673, 22.723], [0.478, 0.279, 17.372], [4.273, 5.257, 23.202], [6.021, 5.133, 18.744], [4.275, 6.623, 24.676], [8.159, 10.314, 17.1], [9.522, 9.393, 22.915], [4.274, 3.816, 24.729], [4.244, 0.22, 20.995], [6.024, 9.391, 22.914], [5.891, 1.433, 20.584], [7.716, 0.318, 21.119], [7.756, 5.475, 21.094], [0.773, 1.376, 24.681], [9.833, 8.37, 19.473], [9.386, 6.669, 20.64], [2.523, 2.67, 24.307], [9.321, 0.447, 19.206], [7.772, 9.067, 24.731], [0.77, 9.068, 24.732], [2.184, 8.474, 18.828], [0.736, 2.862, 20.796], [4.254, 4.243, 19.462], [2.522, 7.921, 24.308], [4.274, 9.065, 24.73], [0.774, 3.819, 24.734], [8.238, 7.413, 16.194], [7.774, 1.376, 24.68], [6.106, 9.514, 15.83], [4.272, 1.374, 24.676], [2.523, 4.143, 22.918], [9.523, 1.422, 22.724], [6.024, 7.919, 24.304], [9.522, 7.92, 24.304], [2.404, 8.989, 15.767], [9.789, 4.993, 14.699], [0.447, 7.336, 15.902], [2.613, 0.512, 19.044], [9.396, 1.302, 17.483], [2.537, 2.975, 18.899], [0.281, 5.696, 12.89], [8.034, 4.913, 16.713], [6.971, 7.694, 18.766], [8.157, 9.484, 14.198], [4.589, 8.116, 14.134], [2.739, 5.42, 18.893], [3.405, 1.715, 17.825], [7.852, 9.082, 15.894], [9.297, 5.354, 19.117], [6.291, 6.685, 17.063], [2.33, 6.803, 17.298], [1.215, 0.956, 15.372], [8.04, 3.233, 12.787], [3.004, 2.188, 16.139], [5.081, 2.313, 18.431], [6.011, 1.906, 15.379], [5.7, 10.008, 13.521], [4.294, 1.999, 14.872], [9.638, 5.999, 16.215], [0.516, 5.369, 17.361], [0.878, 1.916, 13.51], [3.715, 6.104, 15.596], [8.346, 3.302, 15.066], [4.211, 9.353, 15.94]]}, "structure_after_r2SCAN": {"cell_angstrom": [10.5, 10.5, 30.0], "elements": "Si Si Si Si O Si O O O O O O O O Si O Si O O O O Si Si O Si O Si Si O Si O Si O O Si O O Si Si O Si O O O Si O Si O O O O O O O O Si O O O Si O O O O O O Si O O O Si O O O O Hf Hf Hf O O Hf O Hf O Hf O O Hf O O Hf Hf O O Hf Hf O O Hf Hf O O O O Hf O O Hf O Hf O O Hf O O O O O O O Hf O O O O Hf Hf O O O O O Hf Hf O O O O O O O O Hf Hf O O O O Al O Ho O O O O O Al Al O Ho Ho Ho O O O O Ho Al Al O O O Ho Al", "tags": "101101010100101010011001100100000010100100011100110111110010110101011110122222222111122111122121111111221112212121212212111211212211122212122222111111111111111111111111111111", "positions_angstrom": [[3.531, 6.675, 13.998], [0.029, 0.477, 6.257], [5.638, 1.026, 10.848], [1.85, 0.539, 9.905], [0.359, 4.674, 5.618], [8.778, 2.937, 11.451], [9.82, 3.483, 7.64], [9.298, 1.428, 11.155], [0.684, 6.24, 7.828], [3.954, 5.697, 12.752], [0.181, 1.954, 5.606], [3.672, 9.9, 7.909], [0.578, 10.018, 9.629], [10.15, 7.222, 5.629], [4.922, 3.723, 9.572], [7.643, 7.976, 5.707], [10.29, 6.152, 9.144], [6.54, 6.491, 7.505], [8.519, 3.264, 5.337], [5.497, 10.413, 9.668], [0.154, 9.25, 14.079], [5.299, 6.483, 8.517], [2.772, 0.63, 7.308], [4.11, 3.134, 13.522], [8.468, 0.074, 11.117], [7.267, 3.893, 7.559], [9.726, 9.904, 8.778], [3.605, 4.141, 12.41], [4.418, 3.445, 8.008], [9.18, 8.419, 6.134], [9.658, 9.838, 5.458], [4.358, 3.107, 6.438], [4.987, 6.878, 5.426], [2.139, 1.494, 8.536], [1.066, 2.664, 12.148], [1.559, 10.446, 6.466], [3.69, 0.054, 14.427], [0.732, 6.16, 6.198], [6.57, 6.749, 5.917], [4.913, 7.914, 9.283], [3.713, 6.039, 6.089], [9.44, 8.628, 7.752], [3.912, 6.239, 7.693], [5.826, 2.441, 10.045], [4.277, 9.433, 9.326], [1.887, 7.097, 13.617], [8.556, 4.02, 8.514], [9.779, 0.637, 7.702], [6.985, 0.401, 11.658], [0.3, 6.331, 10.573], [2.232, 6.563, 5.696], [1.616, 1.7, 10.972], [5.588, 5.228, 9.505], [9.355, 7.196, 13.072], [8.317, 3.408, 9.956], [9.258, 8.743, 13.295], [7.074, 5.351, 5.266], [8.817, 5.601, 8.837], [9.595, 1.694, 15.609], [9.993, 3.36, 6.029], [10.26, 3.621, 11.69], [4.618, 0.876, 12.027], [3.708, 4.437, 5.741], [9.296, 9.472, 11.876], [3.584, 1.677, 6.349], [1.958, 4.037, 12.413], [7.146, 3.866, 5.935], [3.887, 3.858, 10.813], [3.005, 9.916, 10.266], [8.372, 10.011, 9.609], [1.095, 8.068, 14.732], [5.812, 2.971, 5.704], [9.58, 2.652, 18.441], [0.538, 6.363, 24.448], [7.542, 6.362, 24.441], [4.041, -0.256, 22.97], [5.79, 2.408, 24.071], [7.541, -0.255, 22.972], [5.791, 3.879, 22.678], [9.293, 6.407, 22.485], [9.29, 2.408, 24.078], [5.951, 10.222, 18.851], [3.818, 9.108, 18.864], [7.338, 2.484, 20.001], [0.521, 9.605, 18.901], [5.792, 6.406, 22.485], [9.291, 3.879, 22.687], [6.072, 0.676, 16.946], [4.521, 7.862, 20.116], [4.385, 5.135, 20.786], [7.702, 9.103, 19.385], [7.541, 4.993, 22.968], [7.537, 3.556, 24.498], [0.368, 5.332, 20.665], [0.541, 4.995, 22.974], [7.696, 3.812, 18.417], [4.054, 2.524, 20.63], [7.543, 7.818, 20.874], [0.581, 4.216, 18.949], [2.221, 1.514, 20.477], [4.044, -0.055, 17.042], [7.493, 2.127, 17.151], [2.287, 1.159, 22.488], [2.29, 9.132, 22.687], [9.21, 1.605, 20.423], [0.576, 0.018, 20.744], [4.211, 7.869, 17.163], [0.539, -0.254, 22.974], [5.792, 1.156, 22.488], [5.894, 6.502, 20.378], [2.287, 6.41, 22.49], [0.257, 0.062, 17.169], [4.041, 4.994, 22.969], [5.779, 4.9, 18.471], [4.042, 6.36, 24.444], [7.962, 10.128, 16.908], [9.29, 9.13, 22.682], [4.042, 3.553, 24.496], [4.018, -0.028, 20.747], [5.792, 9.128, 22.681], [5.664, 1.186, 20.381], [7.486, 0.065, 20.893], [7.524, 5.211, 20.825], [0.54, 1.113, 24.449], [9.608, 8.14, 19.262], [9.159, 6.43, 20.418], [2.29, 2.407, 24.074], [9.102, 0.221, 18.994], [7.539, 8.804, 24.498], [0.538, 8.805, 24.499], [1.952, 8.238, 18.613], [0.495, 2.62, 20.56], [4.032, 4.013, 19.22], [2.289, 7.658, 24.075], [4.041, 8.802, 24.498], [0.541, 3.556, 24.501], [8.029, 7.204, 16.011], [7.541, 1.113, 24.448], [5.905, 9.319, 15.715], [4.04, 1.111, 24.443], [2.291, 3.88, 22.685], [9.29, 1.159, 22.491], [5.791, 7.656, 24.071], [9.29, 7.657, 24.071], [2.171, 8.804, 15.65], [9.594, 4.788, 14.56], [0.243, 7.098, 15.65], [2.379, 0.292, 18.825], [9.179, 1.097, 17.276], [2.303, 2.75, 18.685], [0.157, 5.587, 12.896], [7.823, 4.722, 16.521], [6.752, 7.458, 18.542], [7.949, 9.319, 14.058], [4.402, 8.042, 14.079], [2.519, 5.191, 18.653], [3.18, 1.496, 17.626], [7.644, 8.871, 15.746], [9.084, 5.136, 18.879], [6.055, 6.469, 16.862], [2.116, 6.589, 17.11], [1.048, 0.736, 15.234], [7.848, 3.136, 12.696], [2.778, 2.015, 15.962], [4.855, 2.097, 18.169], [5.771, 1.487, 15.035], [5.584, 10.082, 13.544], [4.019, 1.808, 14.67], [9.405, 5.806, 16.065], [0.307, 5.183, 17.155], [0.85, 1.84, 13.445], [3.504, 5.938, 15.417], [8.194, 3.127, 14.946], [3.986, 9.124, 15.738]]}, "notes_on_the_results": {"known_limit": "Where our DFT code holds a lanthanide's 4f shell in the core, it uses pslibrary's PAW files with an added f projector. That projector was set by agreement with VASP, so a repeat in VASP isn't wholly independent. "}, "run_times": ["melt and quench of 2 cells with the learned potential PET-MAD, 64 runs (174 atoms): 2,247 to 5,195 s each on 4 vCPUs (AMD EPYC, Intel Xeon).", "r²SCAN relaxation in our DFT code, 128 runs (174 atoms): 154 to 872 s each on 16 vCPUs (AMD EPYC, Intel Xeon).", "HSE06 single point in our DFT code, 4 runs (174 atoms): 819 to 1,365 s each on 16 vCPUs (AMD EPYC, Intel Xeon)."]}